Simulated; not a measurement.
{"formula": "MnCo2GaN", "space_group": "P4/mmm", "property": "electric field gradients and quadrupole couplings", "method": {"name": "r²SCAN", "program": "dft", "known_error": "In our tests on 74 crystals, none a known magnet or with a U, 83 quadrupole couplings lay typically 10% from the measured ones, but small ones can be far off, and in four salts with nearly degenerate d orbitals Fe's Mössbauer splittings were mostly 1.6 to 3 times too large."}, "notes": ["The gradients are for atoms at rest. Vzz is the tensor's principal value of largest size. A coupling is the size of eQVzz/h, for the isotope's tabulated quadrupole moment Q (Stone, IAEA, INDC(NDS)-0833, 2021).", "The gradients are those of the magnetic state, whose order, uneven filling of the orbitals or slight distortion can give a site a gradient or an asymmetry that the structure's symmetry forbids. Where it makes a site's atoms differ, the largest is given. An NQR line leaves out the hyperfine field of that order, which would split it.", "The remaining notes are on the crystal's structure and ground state.", "r²SCAN can give a metal moments that are too large, or that the real one lacks, and can choose the wrong order.", "r²SCAN puts the magnetic metals Cr, Fe and Co too low in energy beside many of their compounds, so this crystal's energy above the hull may be too high."], "caution": "Some of these results are doubtful; see the notes after them.", "structure": {"cell": {"a": 3.769, "c": 3.836}, "sites": [["Mn", "1a", 0, 0, 0], ["Co", "2e", 0, 0.5, 0.5], ["Ga", "1c", 0.5, 0.5, 0], ["N", "1b", 0, 0, 0.5]], "relaxed_in": "r²SCAN", "starting_structure": "a calculated one from the Alexandria database"}, "values": {"sites": {"Mn": {"Vzz_1e21_V_per_m2": -9.12, "asymmetry": 0.0, "isotope": "55Mn", "quadrupole_coupling_size_MHz": 72.8, "highest_NQR_line_MHz": 21.8}, "Co": {"Vzz_1e21_V_per_m2": -5.08, "asymmetry": 0.52, "isotope": "59Co", "quadrupole_coupling_size_MHz": 51.5, "highest_NQR_line_MHz": 10.7}, "Ga": {"Vzz_1e21_V_per_m2": 1.1, "asymmetry": 0.0, "Vzz_axis": "along c", "isotope": "69Ga", "quadrupole_coupling_size_MHz": 4.55, "highest_NQR_line_MHz": 2.27}, "N": {"Vzz_1e21_V_per_m2": -1.75, "asymmetry": 0.0, "isotope": "14N", "quadrupole_coupling_size_MHz": 0.865, "highest_NQR_line_MHz": 0.649}}}, "ground_state": {"method": "r²SCAN", "program": "dft", "energy_above_hull_meV_per_atom": 172, "magnetic_order": "ferromagnetic", "kind_of_order_is_decided_in_this_method": false}, "notes_on_the_results": {"notes": ["By Löwdin's projections, Ga's p orbital along the axis of Vzz holds 0.88 electrons, and the two across it 0.90 each on average. These counts move charge from anions to cations, so they compare only between sites with like neighbours, and to about 0.03 electron. In our tests an imbalance of under 0.2 electron followed the gradient poorly.", "At Mn, Co and N, a coarser mesh of k-points may change the gradient by up to a quarter, or by 0.04 × 10²¹ V/m² where it is small.", "The remaining notes are on the crystal's structure and ground state.", "The magnetic order is undecided, since the lowest states are too close to rank with confidence."]}, "run_times": {"this_property": ["r²SCAN single point with electric field gradients (5 atoms, 7,168 k-points, spin-polarised): 42 s on 16 vCPUs (AMD EPYC).", "r²SCAN single point with electric field gradients (5 atoms, 3,380 k-points, spin-polarised): 88 s on 4 vCPUs (AMD EPYC).", "r²SCAN single point (5 atoms, 1,568 k-points, spin-polarised): 57 s on 4 vCPUs (AMD EPYC).", "Together these used 21 vCPU-minutes."]}}